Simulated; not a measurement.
{"formula": "Sr2CuAuSb2", "space_group": "P-6m2", "property": "electric field gradients and quadrupole couplings", "method": {"name": "r²SCAN+rVV10", "program": "dft", "known_error": "These runs use's own PAW data, which differ from the ground state's."}, "notes": ["The gradients are for atoms at rest. Vzz is the tensor's principal value of largest size. A coupling is the size of eQVzz/h, for the isotope's tabulated quadrupole moment Q (Stone, IAEA, INDC(NDS)-0833, 2021). A site's number counts its element's sites in the structure's order.", "Spin–orbit coupling is left out, which can move the gradients at and beside Au and Sb. In our tests it moved some heavy elements' by next to nothing, and Bi's in Bi₂Se₃ by over half."], "caution": "Some of these results are doubtful; see the notes after them.", "values": {"sites": {"Sr": {"Vzz_1e21_V_per_m2": -0.29, "asymmetry": 0.0, "isotope": "87Sr", "quadrupole_coupling_size_MHz": 2.14, "highest_NQR_line_MHz": 0.356}, "Cu": {"Vzz_1e21_V_per_m2": 6.88, "asymmetry": 0.0, "isotope": "63Cu", "quadrupole_coupling_size_MHz": 36.6, "highest_NQR_line_MHz": 18.3}, "Au": {"Vzz_1e21_V_per_m2": 45.6, "asymmetry": 0.0, "Vzz_axis": "along c", "isotope": "197Au", "quadrupole_coupling_size_MHz": 604, "highest_NQR_line_MHz": 302}, "Sb1": {"Vzz_1e21_V_per_m2": -17.9, "asymmetry": 0.0, "isotope": "121Sb", "quadrupole_coupling_size_MHz": 235, "highest_NQR_line_MHz": 70.5}, "Sb2": {"Vzz_1e21_V_per_m2": -11.3, "asymmetry": 0.0, "isotope": "121Sb", "quadrupole_coupling_size_MHz": 149, "highest_NQR_line_MHz": 44.6}}}, "structure": {"cell": {"a": 4.615, "c": 8.723}, "sites": [["Sr", "2g", 0, 0, 0.2485], ["Cu", "1c", "1/3", "2/3", 0], ["Au", "1f", "2/3", "1/3", 0.5], ["Sb", "1d", "1/3", "2/3", 0.5], ["Sb", "1e", "2/3", "1/3", 0]], "relaxed_in": "r²SCAN+rVV10", "starting_structure": "a calculated one from the Open Quantum Materials Database"}, "ground_state": {"method": "r²SCAN+rVV10", "program": "dft", "energy_above_hull_meV_per_atom": 14, "magnetic_order": "none"}, "notes_on_the_results": {"notes": ["By Löwdin's projections in the DFT code, Au's d orbitals hold 9.68 electrons, and dxy + dx²−y² − (dxz + dyz)/2 − dz² is −0.05, with z along the axis of Vzz. These counts move charge from anions to cations, so they compare only between sites with like neighbours, and to about 0.03 electron. A positive imbalance makes Vzz more positive, but uneven p orbitals, which aren't counted, often outweigh it.", "The gradient at Au is less sure than the known error says. Those of linear gold(I) were 11 to 38% too small, and those of square-planar gold(III) up to 1.9 mm/s off, most of all where the measured one is near zero.", "At Sr, Cu, Sb1 and Sb2, a coarser mesh of k-points may change the gradient by up to a quarter, or by 0.04 × 10²¹ V/m² where it is small.", "The remaining notes are on the crystal's structure and ground state.", "The crystal's relaxation began in space group P3m1 with 6 atoms in the primitive cell, and ended within 0.03 Å of the higher symmetry of space group P-6m2.", "The ground state's bands, in r²SCAN+rVV10, touch or overlap only slightly, and that functional can close a real gap."]}, "run_times": {"this_property": ["r²SCAN+rVV10 single point with electric field gradients (6 atoms, 3,087 k-points): 2.2 min on 4 vCPUs (Intel Xeon).", "r²SCAN+rVV10 single point with electric field gradients on a coarser k-mesh as a check (6 atoms, 1,536 k-points): 66 s on 4 vCPUs (Intel Xeon).", "r²SCAN+rVV10 single point (6 atoms, 726 k-points): 35 s on 4 vCPUs (Intel Xeon).", "Together these used 16 vCPU-minutes."]}}